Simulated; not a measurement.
{"formula": "NaTlNpS3", "space_group": "P2_1/m", "property": "band gap", "method": {"name": "HSE06, without phonons or spin–orbit coupling", "program": "dft", "known_error": "We have no test on such magnets, and in our tests on four magnetic dioxides of actinides HSE06 missed the measured gap by 0.3 eV on average."}, "notes": ["Whether the gap is direct is judged in the zone of the magnetic cell, which is twice as large as the crystal's primitive cell and folds its bands.", "Spin–orbit coupling, which is left out, splits a partly filled f shell, and may change this gap markedly.", "The remaining notes are on the crystal's structure and ground state.", "A partly filled 5f shell has several states in r²SCAN, and a calculation can end in one that is up to 0.1 eV per atom above the lowest, with another gap and another ranking of the magnetic orders.", "The ground state's moments on neptunium are the spins alone, without the orbital moments that spin–orbit coupling brings. The real moments on neptunium, and their order, may be quite different, or they may vanish.", "r²SCAN puts the filled 5f levels of neptunium too high and the empty ones too low, so the real gap may be much wider than r²SCAN's.", "r²SCAN+rVV10 can choose the wrong magnetic order, or give one to a crystal that really has none."], "caution": "Some of these results are doubtful; see the notes after them.", "structure": {"cell": {"a": 7.697, "b": 4.044, "c": 9.656, "beta": 93.93}, "sites": [["Na", "2e", 0.2357, 0.25, 0.4865], ["Tl", "2e", 0.9446, 0.25, 0.8362], ["Np", "2e", 0.5766, 0.25, 0.1858], ["S", "2e", 0.3124, 0.25, 0.9796], ["S", "2e", 0.5657, 0.25, 0.6747], ["S", "2e", 0.875, 0.25, 0.3323]], "relaxed_in": "r²SCAN+rVV10", "starting_structure": "a calculated one from the Alexandria database"}, "values": {"band_gap_eV": 1.71, "gap_type": "indirect", "least_direct_gap_eV": 1.85, "band_gap_with_spin_orbit_eV": null}, "ground_state": {"method": "r²SCAN+rVV10", "program": "dft", "energy_above_hull_meV_per_atom": 38, "band_gap_eV": 0.81, "band_gap_with_spin_orbit_eV": 0.74, "magnetic_order": "antiferromagnetic", "kind_of_order_is_decided_in_this_method": false}, "notes_on_the_results": {"notes": ["HSE06's state is the lower of two that were found with the d or f orbitals filled differently, by 7 meV per atom.", "HSE06 with spin–orbit coupling isn't set up here for magnets. The change that the coupling makes in r²SCAN+rVV10 would leave a gap of 1.64 eV, but what it does to this partly filled shell there needn't hold in HSE06.", "The remaining notes are on the crystal's structure and ground state.", "The magnetic order is undecided, since the lowest states are too close to rank with confidence."]}, "run_times": {"this_property": ["HSE06 single point with band energies, with its SCF unconverged (24 atoms, 15 k-points, bands at 12 k-points, spin-polarised): 59 s on 16 vCPUs (AMD EPYC).", "HSE06 single point with band energies (24 atoms, 15 k-points, bands at 12 k-points, spin-polarised): 53 min on 16 vCPUs (Intel Xeon).", "HSE06 single point with band energies (24 atoms, 15 k-points, bands at 12 k-points, spin-polarised): 18 min on 32 vCPUs (Intel Xeon).", "PBEsol+U single point, 2 runs (24 atoms, 6 k-points, spin-polarised): 24 to 61 s each on 4 vCPUs (Intel Xeon).", "PBEsol+U search for the lowest filling of the orbitals (24 atoms, 6 k-points, spin-polarised, light settings): 7.8 min on 4 vCPUs (Intel Xeon).", "Together these used 24 vCPU-hours."]}}